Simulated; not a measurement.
{"formula": "Ni2Si", "space_group": "Pnma", "property": "the elastic constants, and the bulk, shear and Young's moduli", "method": {"name": "small strains, starting from the crystal as relaxed in vdW-DF-cx", "program": "VASP 6.6.1", "run_in": "vdW-DF-cx", "as_run": ["VASP strained the relaxed crystal, in vdW-DF-cx."], "in_general": "The cell is strained slightly along each independent direction, its atoms are relaxed, and the elastic constants are read from the stresses, in the ground state's own method and magnetic order. The moduli are Hill's means for a dense polycrystal at 0 K. They say how a perfect crystal gives at first, and nothing of when it yields or breaks. Our DFT code, VASP or ABINIT gives the forces and stresses, and our own scripts fit the constants to them. Outside our DFT code they also relax the atoms, and they correct VASP's stress for its cutoff."}, "notes": ["VASP strained the relaxed crystal, in vdW-DF-cx."], "structure": {"cell": {"a": 4.946, "b": 3.711, "c": 7.017}, "sites": [["Ni", "4c", 0.0415, 0.25, 0.2067], ["Ni", "4c", 0.171, 0.25, 0.5606], ["Si", "4c", 0.2095, 0.25, 0.8869]], "relaxed_in": "vdW-DF-cx", "starting_structure": "a measured one from the Crystallography Open Database"}, "values": {"bulk_modulus_in_GPa": 210, "shear_modulus_in_GPa": 67, "Young's_modulus_in_GPa": 181}, "notes_on_the_results": {"notes": ["Elastic constants in GPa (atoms relaxed under strains of about 2%, x along a and y in the plane of a and b): C₁₁ = 251, C₁₂ = 158, C₁₃ = 154, C₂₂ = 357, C₂₃ = 173, C₃₃ = 348, C₄₄ = 57.6, C₅₅ = 56.6, C₆₆ = 68.9.", "A polycrystal, by Hill's mean: bulk modulus 210 GPa, shear modulus 66.9 GPa, Young's modulus 181 GPa, Poisson's ratio 0.36."]}, "run_times": {"this_calculation": ["The learned potential PET-OMat, finite-difference Hessian to precondition DFT's relaxation, 6 runs (12 atoms): 14 to 16 s each on 4 vCPUs (AMD EPYC), summing to 88 s.", "VASP, vdW-DF-cx relaxation in a fixed cell for the elastic constants, 6 runs (12 atoms, 1,536 k-points): from 61 min (3 steps) to 1.7 h (5 steps) on 16 vCPUs, summing to 8.0 h.", "Together these used 128 vCPU-hours."]}}